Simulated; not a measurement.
{"formula": "Fe2B2O5", "space_group": "P-1", "property": "the band gap in LAK, TASK, mTASK or HLE17, semilocal stand-ins for a hybrid", "method": {"name": "a meta-GGA made for gaps, starting from the crystal as relaxed in r²SCAN+U (U = 2.5 eV on Fe)", "program": "VASP 6.6.1", "settings": {"functional": "TASK"}, "run_in": "TASK", "in_general": "Each meta-GGA is self-consistent on the ground state's structure and magnetic order, without spin–orbit coupling. Against measured gaps, our mean signed errors for s–p semiconductors and for insulators over 4.5 eV were: TASK +0.1 and −0.5 eV, mTASK +0.4 and +0.5, LAK −0.2 and −2.4, HLE17 −0.3 and −1.7, and r²SCAN −0.6 and −2.5. All were low for oxides with empty d shells, and TASK averaged −0.7 in oxides and fluorides. VASP gives the levels, and our own scripts find the band edges. Any check in GPAW calls Libxc through a wrapper of our own for LAK and HLE17, and makes some of its PAW files afresh."}, "values": {"band_gap_in_TASK_in_eV": 0.9, "excess_of_the_least_direct_gap_over_the_band_gap_in_TASK_in_eV": 0.01}, "structure": {"cell": {"a": 3.265, "b": 6.134, "c": 9.395, "alpha": 104.11, "beta": 90.67, "gamma": 91.83}, "sites": [["Fe", "2i", 0.2373, 0.3636, 0.101], ["Fe", "2i", 0.2652, 0.7908, 0.6373], ["B", "2i", 0.3038, 0.3204, 0.6454], ["B", "2i", 0.3349, 0.8748, 0.1692], ["O", "2i", 0.2139, 0.0866, 0.1792], ["O", "2i", 0.2355, 0.2728, 0.4994], ["O", "2i", 0.2556, 0.5255, 0.7387], ["O", "2i", 0.262, 0.6904, 0.0571], ["O", "2i", 0.4408, 0.1419, 0.7032]], "relaxed_in": "r²SCAN+U (U = 2.5 eV on Fe)", "starting_structure": "a calculated one from the Materials Project"}, "notes_on_the_results": {"notes": ["Band gap in TASK, by VASP, on the structure and in the magnetic order that r²SCAN+U gave: 0.90 eV, indirect. The least direct gap is 0.91 eV. That is in the zone of the magnetic cell, which is twice as large as the crystal's primitive cell and folds its bands. It has no U, but was started by a run in r²SCAN with one, in the ground state's filling of the d orbitals, and kept that filling.", "Band gap in r²SCAN+U itself, by our DFT code in the ground state: 2.87 eV, indirect.", "Moments within atomic spheres in TASK: Fe 3.49 μB (r²SCAN+U has 3.43)."]}, "run_times": {"this_calculation": ["VASP, TASK ground state and band-edge search, including its r²SCAN+U start (36 atoms, 32 k-points, spin-polarised): 2.8 h on 16 vCPUs (Intel Xeon)."]}}